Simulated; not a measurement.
{"formula": "PtSi3As2", "space_group": "P1", "property": "point defect", "of": {"defect": "Si vacancy", "site": ["Si", "1a", 0.1945, 0.7468, 0.8361]}, "method": {"name": "DD-RSH-CAM supercell at one k-point, with the atoms held where r²SCAN left them after a search in PBEsol, and corrected for its size", "program": "VASP 6.6.1, with our DFT code for the band gap and the permittivities, and pydefect 0.10.1 for the correction"}, "caution": "Some of these results are doubtful; see the notes after them.", "values": {"host_band_gap_eV": 0.54, "further_charges_may_be_stable": true}, "structure": {"cell": {"a": 4.981, "b": 5.672, "c": 8.334, "alpha": 91.86, "beta": 93.25, "gamma": 108.06}, "sites": [["Pt", "1a", 0, 0, 0], ["Pt", "1a", 0.1417, 0.277, 0.428], ["Si", "1a", 0.1945, 0.7468, 0.8361], ["Si", "1a", 0.3239, 0.0518, 0.2341], ["Si", "1a", 0.4845, 0.312, 0.6563], ["Si", "1a", 0.7251, 0.6182, 0.102], ["Si", "1a", 0.8125, 0.2491, 0.1872], ["Si", "1a", 0.8188, 0.9044, 0.5021], ["As", "1a", 0.3373, 0.4081, 0.9124], ["As", "1a", 0.4394, 0.6853, 0.3144], ["As", "1a", 0.6402, 0.9866, 0.7515], ["As", "1a", 0.9402, 0.5613, 0.5942]], "relaxed_in": "r²SCAN", "starting_structure": "a calculated one from the Alexandria database"}, "ground_state": {"method": "r²SCAN", "program": "our DFT code", "energy_above_hull_meV_per_atom": 0, "magnetic_order": "none"}, "notes_on_the_results": {"notes": ["Charges from +2 to −4 were calculated, in a supercell of 48 atoms whose images lie 10.0 Å apart. There, at one mean-value k-point, away from Γ, VASP relaxed 24 defect structures with PBEsol, and then, with r²SCAN, the best at each charge that the defect held. A relaxation stops, often at its first step in the second functional, once it is predicted to gain under 4 meV more in the first or 8 meV in the second, and that gain is counted. One that runs out of steps may have up to 50 meV left. The size correction (after Kumagai and Oba) uses a static permittivity of 19 to 22 by axis. Of three sites it is on the one that is lowest at a charge of 0, by 0.67 and 1.11 eV in PBEsol. Its other charges were started only there, and on another site its levels may differ. Of the six sites that Si has, only three were calculated.", "VASP then ran DD-RSH-CAM on six of the defect's structures and on the perfect cell, with the atoms held. Those are the states that were stable in r²SCAN or might become so, and the hybrid hasn't tested any other charge. The valence-band top is the perfect cell's highest level, moved by r²SCAN's step from its k-point to the true top, and the gap of 0.5 eV is DD-RSH-CAM's by our DFT code. These values leave out spin–orbit coupling, which hardly changes the ground state's gap. DD-RSH-CAM's share of exact exchange falls from 100% at short range to 5% at long range, which is the inverse of the crystal's electronic permittivity, and is half way between at 0.4 Å. Where a band edge is made of d levels whose shell isn't full, DD-RSH-CAM's gap can be far too wide: by 1 to 3 eV in the monoxides from MnO to NiO (Liu et al., 2020, J. Phys.: Condens. Matter 32, 015502). In our tests it is 0.7 eV too wide in TiO₂, whose shell is empty, and in LiCoO₂, whose cobalt has no moment, it is 6.5 eV where HSE06 gives 4.2.", "As the Fermi level rises through the gap, the defect's charge goes from 0 to −1, then −2. (0/−1) lies 0.30 eV above the valence-band top and 0.24 eV below the conduction-band bottom. (−1/−2) lies 0.49 eV above the valence-band top and 0.05 eV below the conduction-band bottom. No positive state was found to be stable in the gap (though the crossing (+1/0) lies only 0.24 eV inside the valence band).", "Counting from the valence-band top, the study from r²SCAN's energies, in HSE06's gap of 0.8 eV, has (0/−1) at 0.37 eV; (−1/−2) at 0.62 eV. That puts (0/−1) 0.39 eV and (−1/−2) 0.15 eV below HSE06's conduction-band bottom. Not all of that study's levels are settled.", "At a charge of 0, its 3 nearest As (at first 2.34 to 2.38 Å away) move about 0.2 Å inwards, and its nearest Pt (at first 2.40 Å away) moves about 0.15 Å outwards. At a charge of −1, with one unpaired electron and 42% of the atoms' spin on two As, its 3 nearest As (at first 2.34 to 2.38 Å away) move about 0.2 Å inwards, and its nearest Pt (at first 2.40 Å away) moves about 0.15 Å outwards. At a charge of −2, its 3 nearest As (at first 2.34 to 2.38 Å away) move about 0.2 Å inwards, and its nearest Pt (at first 2.40 Å away) moves about 0.15 Å outwards.", "This method has missed carriers that trap themselves on low-spin Co in its oxides, so it may miss one on Pt here, and a level near a band edge may in truth be deeper. That near the conduction-band bottom, and at so high a charge, (−1/−2) may not lie in the gap at all, given the error of the correction for the cell's size.", "The study in r²SCAN has these doubts, which the hybrid hasn't tested. Two or more of the vacancy's holes can bond the anions around it in many ways, and the search began from few of those. In our tests on cations' vacancies a wider one lowered some states by over 1 eV, and changed the stable charges of 25 of 38, mostly by adding a positive one low in the gap. So at the charges that hold that many holes the energy may be too high, and a stable charge or a level may be missing or wrong.", "The charge −1 is stable by only 0.10 eV, which is within this method's error, so it may not be stable at all.", "The remaining notes are on the crystal's structure and ground state.", "At its size, the gap in r²SCAN is typically 20 to 40% too narrow, by our tests, and can be under half the real one."], "on_the_method": {"known_error": "This sort of defect wasn't checked systematically, but donors' levels deeper than 0.1 eV were 0.4 eV from measured ones on average, and anion vacancies' 0.2 eV."}}, "run_times": {"this_property": ["Our DFT code, r²SCAN DFPT permittivity and Born charges with their ground state (12 atoms, 120 k-points, further k-points of its own for the field's response): 2.5 min on 16 vCPUs (AMD EPYC).", "Our DFT code, RPA@r²SCAN dielectric matrix at one q-point with its ground state (12 atoms, 4 k-points, 931 empty bands, 150 eV screening cutoff): 73 s on 16 vCPUs (Intel Xeon).", "Our DFT code, DD-RSH-CAM single point (12 atoms, 80 k-points): 6.2 min on 16 vCPUs (Intel Xeon).", "Our DFT code, DD-RSH-CAM's screened stand-in single point with band energies (12 atoms, 80 k-points, bands at 9 k-points): 6.9 min on 16 vCPUs (Intel Xeon).", "Our DFT code, r²SCAN single point (12 atoms, 48 k-points): 9 s on 4 vCPUs (AMD EPYC).", "Our DFT code, HSE06 single point with band energies (12 atoms, 80 k-points, bands at 9 k-points): 7.0 min on 16 vCPUs (Intel Xeon).", "Our DFT code, r²SCAN single point with band energies (12 atoms, 90 k-points, bands at 4 k-points): 41 s on 4 vCPUs (Intel Xeon).", "Our DFT code, r²SCAN DFPT Γ-point phonons, permittivity and Born charges with their ground state (12 atoms, 120 k-points, further k-points of its own for the field's response): 4.0 min on 16 vCPUs (AMD EPYC).", "pydefect, finite-size charge corrections, 29 runs: 2 to 3 s each on 4 vCPUs (AMD EPYC), summing to 66 s.", "Its runs, timed or not, include those on the perfect crystal, and the semilocal search for the defect's structures."]}}